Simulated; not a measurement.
{"film": "CuAl2", "face": "θ-CuAl₂(001)", "precursor": "[Cu(Me-amd)]2", "co_reactants": ["Al(CH3)2Cl", "H2"], "abbreviations": {"HMe-amd": "N,N'-dimethylacetamidine, C4H10N2", "Me-amd": "N,N'-dimethylacetamidinate, C4H9N2"}, "about": "A calculated cycle of thermal atomic layer deposition (ALD), in growth on one face of the film itself, so it says nothing of nucleation on another material. Its values are calculated, and use a measurement only where they say so. The precursor and the process may never have been tried, and volatility wasn't calculated. * marks an adsorbed species, (g) a gas and (s) a solid. Formulas show which atoms are joined, and no multiple bonds.", "caveat": "In rev-vdW-DF2's tests of this slab with Cl, CO and an adatom, a finer k-mesh than the energies' moved an energy of adsorption by up to 0.07 eV (5.8%), a wider cell (where the site was the same) by 0.02 eV (1.8%), and more held layers by 0.10 eV (8.0%), where the percentages are of those energies' mean size. The film is taken to be this form of the crystal, though it may grow in another, or be amorphous.", "series": ["Thermal ALD on θ-CuAl₂(001) with Al(CH3)2Cl and then H2, in which the metal's precursor changes", "Thermal ALD on θ-CuAl₂(001) from [Cu(Me-amd)]2, in which the co-reactant changes", "Thermal ALD from [Cu(Me-amd)]2 and Al(CH3)2Cl and then H2, in which the film or its face changes"], "conditions": "[Cu(Me-amd)]2 at 10 Pa for 2 s, then Al(CH3)2Cl at 100 Pa for 10 s, then H2 at 100 Pa for 10 s, each followed by 5 s in vacuum. Single Cu(Me-amd) units are in equilibrium with larger molecules, which are taken to land as such units with no barrier. Single Al(CH3)2Cl units are in equilibrium with larger molecules, which are taken to land as such units with no barrier.", "method": {"slab": "The slab was cut from the crystal at rev-vdW-DF2's lattice (a = 6.044, c = 4.870 Å), and is 7.1 Å thick, with its lowest 55% of atoms held and Al outermost. In rev-vdW-DF2 it had the lowest surface energy of 29 endings of 9 low-index faces that aren't polar, each in its smallest cell, at chemical potentials midway between those of the film's equilibria with its two neighbouring solids.", "dft": "Plane-wave PAW DFT in our DFT code. Each adsorbed fragment and each step was calculated alone on a slab about 11 to 14 Å wide. Learned potentials proposed poses and paths, and rev-vdW-DF2 gave the structures and the adsorbates' harmonic vibrations. r²SCAN+rVV10, optB88-vdW and RPBE are single points on those. optB88-vdW is close kin to rev-vdW-DF2, so their agreement shows little. RPBE has no dispersion, and can leave a molecule unbound on those structures, which acts as a false barrier to its landing, so its kinetics means little for bulky precursors.", "network": "The steps were listed by rule: the loss of each ligand, the scissions of small fragments, chosen transfers of H and of ligands, and the ways to volatile products. A step outside that list may be faster. A metal complex or silane that any of our cycles doses is taken only in the pose in which it lands, even where a step makes it on the face. Some have a form that is lower by 0.2 to about 2 eV, so such a step can be far too slow. A larger ligand breaks down only by the one or two routes that a rough search with the learned potential PET-MAD found easiest, and takes H in one order. That choice matters: for one Ru precursor, adding other cycles' carbon fragments cut the growth 7 to 600 times, and the precursor's own deposition thousands of times. The co-reactant by itself runs on all this cycle's steps, which depend on the precursor's ligands, so its own deposit, and whether growth counts as self-limited, can differ greatly between cycles on one face.", "rates": "Harmonic transition-state theory, on the adsorbates' own modes less a saddle's lowest, with those under 50 cm⁻¹ raised to that, and ideal gases with their full entropy. There's no tunnelling, and equivalent paths count once. Diffusion and a molecule's landing in its adsorbed state are assumed to have no barrier. An atom joins or leaves a solid, with no barrier, as a bare adatom. On a flat face a lone one usually lies well above the solid, so the last ligand may leave more easily at a real step or island. A metal atom can also do so with one of the face's O, as at a kink, and in a further run with one halogen. Either can give etching, which may or may not be real. Where DFT's layers of a compound film's own elements, or of Al or Zn, gather into islands, atoms also pass straight between those and the solids, which can speed etching as well as growth, though a step's values are a lone adatom's. Other atoms first have to leave theirs.", "simulation": "Our own mean-field rate equations, with 15 sites a nm² and nothing fitted to measurements, ran from the clean face for up to 100 cycles. Residues can go on building up for thousands, so even a growth that isn't marked as still changing may later fall, or stop. By-products never return, one with a metal, Si or B but no C or H leaves no faster than its vapour pressure in that functional allows (where it isn't also a reactant, and the calculated solids and 100 Pa of O2 can make it up; RPBE's is often many powers of ten above the others', and can give false etching), and the face keeps its structure. In a cycle, residues stay on top and block the face, and a solid that their chemical potentials favour is only noted. The precursor was also run by itself, on the steps that all its cycles on this face share, and once more with its metal's carbides, nitrides, oxides and phosphides free to grow and one atomic layer of the film within reach. Any carbon of its own can also become graphite, with no barrier, in a third such run, and in no other. In those three its own O, and its N except on a nitride, are crowded as its other fragments are. No other solid has a surface of its own, so the model can miss the growth of an oxide that ends a real window. The cycles ended sooner only where they repeated exactly, or were very slow to integrate. Any others are marked as still changing if their deposit varied by over 5% plus 0.005 atoms a nm² in the last 30, unless they swing. A swing's mean can depend on the time steps. The metal and each calculated compound of the film's two elements can grow, with no barrier to nucleation or to mixing, though a bare metal atom reaches a compound only through its pure solid, and one atomic layer of the earlier film can react in each cycle, or in the whole of a reactant's run by itself. Many windows rest on that depth. Bare foreign adatoms that are under 1e-20 a site name no solid, unless the face also holds islands of them, or bare carbon chains.", "crowding": "A fragment's binding weakens as in DFT's layers of it, or of one with the same two or more atoms other than H, and steeply beyond the densest, which a small cell can make too sharp for a large ligand. Any other, and NH3, is raised by the layer's spreading pressure times its van der Waals footprint, and if it's volatile by at most its binding. Any attraction in DFT's layers is left out, unless single atoms gather into islands. A gas with a calculated vapour pressure counts as volatile above 1e-4 Pa, a sharp switch that can itself start or stop the growth. Only this cycle's own layers lend their curves, so another cycle on this face may crowd the same fragment differently. A molecule that may lie on top of the layer takes almost no room, so one that evaporates slowly can pile up past a layer. A metal complex's saddle is raised as its reactants are, and any other by the mean of its two sides. There are no hydrogen bonds between unlike species, so NH3 and H2O are hindered too much. In 5678 of our rev-vdW-DF2 calculations of a fragment or a saddle in a layer of another, made after this rule was chosen, the mean rise was 0.52 eV, and 0.80 eV by this rule, whose mean error was 0.50 eV (77% of the rises' mean size). 40% of those layers were of O, CO, Cl or F, and 75% on pure metals. A full layer can jam, since a step's products need their whole size in it, which can give a false lack of growth. Growth can be very sensitive to those sizes: making one residue 7% smaller cut one cycle's a hundredfold, and giving fragments that differ only in H their own sizes, in place of one, moved some onsets by over 200 K, in several functionals alike. The model also assumes that H crowds only H, that bare metal atoms crowd only each other, that a co-reactant's own O, N, halogen, Si, B, Al or Zn species crowd only each other (but for O beside a halide or oxide precursor), and that all the rest crowd each other. In DFT's layers those groups do crowd each other. The assumption stands in for a real layer's defects and for reactions on top of it, so the groups' amounts can add up to more than a real face holds. One further run has a single group. Where a layer was calculated in two cells, and its lone fragment binds more strongly in the wider one than in the narrower, that gain is left out, as is any smaller repulsion."}, "checks_against_measurements": ["This model missed our pass mark against published processes (70% of each outcome right, and temperatures within 50 K, better than guessing their median and 75% in order). So did an earlier version, whose cases guided its changes. It ran at its own doses, on flat faces, and is fitted to no case, but wasn't built blind to any. Growth counted, self-limited or not, at any temperature that the paper tried, unless one foreign solid stayed favoured. The figures are rev-vdW-DF2's. Its new cases are too few for a pass. Of 6 processes that grew the metal, it grew it in 3, but all of those are just old cases with one more dose. In 6 that grew an oxide or a nitride, it grew no metal, but nothing else either. For 7 precursors, its temperatures of decomposition were a mean 219 K from the published ones (42% of the absolute temperature; +162 K with its sign), or 120 K (23%; +40 K) if their carbon can become graphite, against 85 K for guessing their median. Many of the published ones are only upper bounds, and one is disputed. On the old cases, which are no test of the changes, it grew the metal in 19 of the 24 that did (RPBE in 4, and rev-vdW-DF2 in 2 if every adsorbate crowds every other), and wrongly in 3 of the 11 that didn't. It was off by 78 K (16%; +58 K) in 18 lowest reported temperatures of growth, against 47 K for guessing, and by 267 K (50%; +255 K) in 8 of decomposition, or 126 K (24%; +37 K) with graphite, against 86 K. Temperatures outside 50 to 650 °C count as those ends, and without graphite 9 of the 15 precursors didn't decompose below 650 °C. Most of the processes that grew the metal burn the ligands of Ru, Rh or Ir, and none confirms the model's growth from a chloride, or of a silicide or an aluminide.", "Against the tabulated enthalpies of 26 whole reactions of 12 precursors (halides, carbonyls and RuO₄), for each molecule of precursor, the mean absolute error was 1.57 eV (47% of the mean size) in rev-vdW-DF2, 1.59 (47%) in r²SCAN+rVV10, 1.94 (57%) in optB88-vdW and 1.76 (52%) in RPBE. Every one was too far uphill in every method, so the methods' spread doesn't show this error. VASP repeated three of them in all but RPBE, and was a further 0.05 to 0.36 eV uphill (2% to 13% of the error). In rev-vdW-DF2, 93 differences between them of over 0.3 eV (5.1 on average) were 15% off, and 95% had the right sign. So rev-vdW-DF2 missed our pass mark (0.5 eV and 15%). For 3 that burn two precursors' ligands, the mean absolute error was 5.53 eV (8.9% of the mean size) in rev-vdW-DF2, 4.46 (7.1%) in r²SCAN+rVV10, 5.67 (9.1%) in optB88-vdW and 4.88 (7.8%) in RPBE. So rev-vdW-DF2 missed our pass mark (the same).", "Against 15 barriers of small molecules on Ru, Rh, Ir and NiAl, derived from measurements (three are those of functionals that match molecular beams, one of them RPBE), the mean absolute error was 0.41 eV (46% of the mean size) in rev-vdW-DF2, 0.50 (55%) in r²SCAN+rVV10, 0.35 (39%) in optB88-vdW and 0.16 (18%) in RPBE. On average rev-vdW-DF2 put the 7 from the gas 0.56 eV (77%) too low, the 5 splittings on the surface 0.29 eV (31%) too low and the 3 recombinations 0.28 eV (22%) too high. In rev-vdW-DF2, 29 differences between them of over 0.2 eV (0.87 on average) were 58% off, and 86% had the right sign. So rev-vdW-DF2 missed our pass mark (0.2 eV and 25%, with differences under 50% off and 85% right in sign). RPBE met it. Trends between faces are barely tested. No measured case had a halogen, a precursor or a large ligand, or was on Mo or a silicide.", "Against 9 binding energies of H, O and small molecules on Ru, Rh and Ir, derived from measurements, the mean absolute error was 0.33 eV (29% of the mean size) in rev-vdW-DF2, 0.49 (43%) in r²SCAN+rVV10, 0.33 (29%) in optB88-vdW and 0.29 (25%) in RPBE. In rev-vdW-DF2, all of them were too strong. RPBE's error is mostly that of NH₃ and two alkanes, which it binds too weakly or not at all. In rev-vdW-DF2, 7 differences between them of over 0.2 eV (0.61 on average) were 25% off, and 100% had the right sign. So rev-vdW-DF2 missed our pass mark (0.2 eV and 25%, with differences under 50% off and 85% right in sign). Trends between faces are barely tested. No measured case had a halogen, a precursor or a large ligand, or was on Mo or a compound."], "this_network": {"fragments": 75, "steps": {"with a saddle": 113, "with no saddle on their lowest proposed path": 3, "with an estimated top": 2, "dropped, since a fragment of theirs falls apart by itself": 1}, "layers": 17}, "how_steps_are_given": "Each functional's list is the reaction energy and the barrier (electronic, in eV), and log10 of the rate constant per second at 200, 300 and 400 °C. All are for the bare face, and count from reactants that lie apart, so crowding changes them. A rate is the constant times each reactant's coverage, and a landing's is for one site at its dose's pressure. The bonds and the prefactor are rev-vdW-DF2's, and the prefactor goes with the electronic barrier at 300 °C. The lists of fastest steps rank only scissions, chosen transfers and desorption, and not additions or most other reverse steps, which may be faster.", "cycle": {"simulation": "rev-vdW-DF2's at 300 °C", "outcome": "self-limited growth, off the film's composition, with solid AlN favoured", "its last cycle's balance for each Cu atom, to two figures, without traces but with side reactions, which an endless supply of gas can make huge": "0.5 [Cu(Me-amd)]2(g) + 710 [Al(CH3)2Cl]2(g) + 73000 Al(CH3)2Cl(g) → 0.07 Cu9Al4(s) + 0.35 CuAl(s) + Al(Me-amd)Cl2(g) + 37000 Al(CH3)3(g) + 37000 Al(CH3)Cl2(g) + 0.31 AlCl3(g) + 0.5 AlCl(g) + 4 CH3(g)", "route": "One closed route along that cycle's net flows, for one unit of Cu9Al4. Others run beside it, so its net reaction needn't be the balance. On balance this route takes up no H2.", "net": {"reaction": "9/2 [Cu(Me-amd)]2(g) + 9 [Al(CH3)2Cl]2(g) → Cu9Al4(s) + 9 Al(Me-amd)Cl2(g) + 5 Al(CH3)3(g) + 21 CH3(g)", "electronic energy, and free energy at 200, 300 and 400 °C with each gas at 1 bar, in eV": {"rev-vdW-DF2": [29.25, 10.53, 7.1, 3.73], "r²SCAN+rVV10": [24.39, 5.67, 2.24, -1.13], "optB88-vdW": [29.65, 10.93, 7.5, 4.13], "RPBE": [25.45, 6.73, 3.3, -0.07]}, "agreement": "The functionals agree on the sign at 300 °C, where they differ by up to 5.26 eV, or 104% of its mean size.", "by_other_methods": {"about": "Enthalpy at 298 K, partly from measurement. The gases and the solid's free atoms are in each method, in Gaussians, with rev-vdW-DF2's vibrations. The atoms condense by their elements' measured enthalpies of sublimation (CRC Handbook, 2000), and a compound forms from its elements in rev-vdW-DF2. It has no spin–orbit coupling, whose lowering of a heavy atom would put deposition further downhill. No rate or simulation uses it. Against the tabulated enthalpies of 12 reductions of gaseous halides and oxides by H₂, the mean absolute error was 0.46 eV (20% of the mean size) in ωB97M-V, 0.55 (23%) in ωB97M(2) and 0.35 (15%) in CCSD(T). So ωB97M-V missed our pass mark (0.5 eV and 15%). On the 26 reactions by which the slabs' methods were checked, the mean absolute error was 0.72 eV (21% of the mean size) in ωB97M-V, 0.85 (25%) in ωB97M(2) and 0.32 (9.4%) in CCSD(T). On the 3 that burn ligands, the mean absolute error was 1.68 eV (2.7% of the mean size) in ωB97M-V, 1.68 (2.7%) in ωB97M(2) and 0.32 (2.1%) in CCSD(T) (on the 1 that gave a value). No scored case had Rh or Ir.", "enthalpy_at_25_°C_eV": {"CCSD(T)": 30.37, "ωB97M-V": 28.34, "ωB97M(2)": 31.16}}}, "doses": [{"dose": "[Cu(Me-amd)]2", "sum": "117/5 CuAl(s) + 9/2 [Cu(Me-amd)]2(g) + 18 Cl* → 18/5 Cu9Al4(s) + 9 Al(Me-amd)Cl2(g)", "steps": [{"step": "[Cu(Me-amd)]2(g) → 2 Cu(Me-amd)*", "times": "9/2", "rev-vdW-DF2": [-4.31, 0.0, 3.7, 3.6, 3.6], "r²SCAN+rVV10": [-4.68, 0.0, 3.7, 3.6, 3.6], "optB88-vdW": [-4.41, 0.0, 3.7, 3.6, 3.6], "RPBE": [-2.91, 0.0, 3.7, 3.6, 3.6]}, {"step": "Cu(Me-amd)* → Cu* + Me-amd*", "times": "9", "rev-vdW-DF2": [-0.3, 0.27, 9.5, 10.0, 10.3], "r²SCAN+rVV10": [-0.39, 0.35, 8.6, 9.2, 9.7], "optB88-vdW": [-0.37, 0.21, 10.0, 10.4, 10.7], "RPBE": [-0.16, 0.42, 7.8, 8.6, 9.1], "bonds_at_the_saddle": "Cu–N 2.89 Å", "log10_prefactor": 12.3}, {"step": "9/5 CuAl(s) → 1/5 Cu9Al4(s) + Al*", "times": "13", "reaction_energy_eV": {"rev-vdW-DF2": 0.31, "r²SCAN+rVV10": 0.42, "optB88-vdW": 0.28, "RPBE": 0.26}}, {"step": "Al* + Me-amd* → Al(Me-amd)*", "times": "9", "rev-vdW-DF2": [0.28, 0.65, 5.9, 7.1, 8.0], "r²SCAN+rVV10": [0.28, 0.74, 5.0, 6.4, 7.4], "optB88-vdW": [0.24, 0.65, 6.0, 7.2, 8.0], "RPBE": [0.81, 0.86, 3.6, 5.0, 6.1], "bonds_at_the_saddle": "Al–N 2.70 Å", "log10_prefactor": 12.9}, {"step": "Al(Me-amd)* + Cl* → Al(Me-amd)Cl*", "times": "9", "rev-vdW-DF2": [-0.44, 0.31, 8.9, 9.5, 9.9], "r²SCAN+rVV10": [-0.54, 0.25, 9.5, 10.0, 10.4], "optB88-vdW": [-0.45, 0.36, 8.4, 9.1, 9.6], "RPBE": [-0.52, 0.35, 8.5, 9.1, 9.6], "bonds_at_the_saddle": "Al–Cl 3.81 Å", "log10_prefactor": 12.2}, {"step": "Al(Me-amd)Cl* + Cl* → Al(Me-amd)Cl2*", "times": "9", "rev-vdW-DF2": [0.0, 0.41, 8.2, 9.0, 9.5], "r²SCAN+rVV10": [-0.12, 0.2, 10.4, 10.8, 11.0], "optB88-vdW": [0.06, 0.49, 7.4, 8.3, 8.9], "RPBE": [0.23, 0.62, 6.0, 7.1, 7.9], "bonds_at_the_saddle": "Al–Cl 3.76 Å", "log10_prefactor": 12.5}, {"step": "Al(Me-amd)Cl2* → Al(Me-amd)Cl2(g)", "times": "9", "rev-vdW-DF2": [1.9, 1.9, 1.5, 5.0, 7.3], "r²SCAN+rVV10": [2.0, 2.0, 0.4, 4.1, 6.6], "optB88-vdW": [2.03, 2.03, 0.2, 3.8, 6.4], "RPBE": [0.13, 0.13, 13.0, 13.1, 13.1], "log10_prefactor": 21.7}, {"step": "Cu* → Cu(s)", "times": "9", "reaction_energy_eV": {"rev-vdW-DF2": -0.4, "r²SCAN+rVV10": -0.4, "optB88-vdW": -0.36, "RPBE": -0.32}}, {"step": "9/4 Cu(s) + Al* → 1/4 Cu9Al4(s)", "times": "4", "reaction_energy_eV": {"rev-vdW-DF2": -0.75, "r²SCAN+rVV10": -0.91, "optB88-vdW": -0.67, "RPBE": -0.72}}]}, {"dose": "Al(CH3)2Cl", "sum": "13/5 Cu9Al4(s) + 9 [Al(CH3)2Cl]2(g) → 117/5 CuAl(s) + 5 Al(CH3)3(g) + 21 CH3(g) + 18 Cl*", "steps": [{"step": "[Al(CH3)2Cl]2(g) → 2 Al(CH3)2Cl*", "times": "9", "rev-vdW-DF2": [-1.37, 0.0, 4.4, 2.6, 1.0], "r²SCAN+rVV10": [-1.45, 0.0, 4.7, 3.8, 2.2], "optB88-vdW": [-1.44, 0.0, 4.5, 3.0, 1.4], "RPBE": [-0.2, 0.0, -0.7, -2.5, -3.7]}, {"step": "Al(CH3)2Cl* → Al(CH3)2* + Cl*", "times": "18", "rev-vdW-DF2": [0.34, 0.41, 8.1, 8.8, 9.3], "r²SCAN+rVV10": [0.33, 0.51, 7.0, 8.0, 8.6], "optB88-vdW": [0.38, 0.42, 8.0, 8.8, 9.3], "RPBE": [0.33, 0.37, 8.5, 9.2, 9.6], "bonds_at_the_saddle": "Al–Cl 3.04 Å", "log10_prefactor": 12.4}, {"step": "Al(CH3)2* → Al(CH3)* + CH3*", "times": "13", "rev-vdW-DF2": [-0.16, 0.08, 12.0, 12.1, 12.2], "r²SCAN+rVV10": [-0.07, 0.15, 11.3, 11.6, 11.8], "optB88-vdW": [-0.19, 0.06, 12.2, 12.3, 12.4], "RPBE": [-0.34, 0.05, 12.3, 12.4, 12.5], "bonds_at_the_saddle": "Al–C 2.68 Å", "log10_prefactor": 12.8}, {"step": "Al(CH3)* → Al* + CH3*", "times": "13", "rev-vdW-DF2": [-0.18, 0.32, 8.5, 9.1, 9.4], "r²SCAN+rVV10": [-0.04, 0.44, 7.2, 8.0, 8.5], "optB88-vdW": [-0.23, 0.31, 8.6, 9.1, 9.5], "RPBE": [-0.16, 0.45, 7.1, 7.9, 8.5], "bonds_at_the_saddle": "Al–C 2.38 Å", "log10_prefactor": 11.9}, {"step": "Al(CH3)2* + CH3* → Al(CH3)3*", "times": "5", "rev-vdW-DF2": [0.06, 0.23, 9.2, 9.7, 10.0], "r²SCAN+rVV10": [0.05, 0.16, 10.0, 10.3, 10.5], "optB88-vdW": [0.02, 0.25, 9.0, 9.4, 9.8], "RPBE": [0.09, 0.38, 7.6, 8.3, 8.8], "bonds_at_the_saddle": "Al–C 2.66 Å", "log10_prefactor": 11.6}, {"step": "Al(CH3)3* → Al(CH3)3(g)", "times": "5", "rev-vdW-DF2": [0.98, 0.98, 7.4, 9.1, 10.2], "r²SCAN+rVV10": [1.14, 1.14, 5.8, 7.7, 9.1], "optB88-vdW": [1.03, 1.03, 6.9, 8.7, 9.9], "RPBE": [0.21, 0.21, 13.0, 13.1, 13.1], "log10_prefactor": 17.7}, {"step": "CH3* → CH3(g)", "times": "21", "rev-vdW-DF2": [2.27, 2.27, -7.6, -3.6, -0.8], "r²SCAN+rVV10": [2.11, 2.11, -5.8, -2.1, 0.4], "optB88-vdW": [2.3, 2.3, -7.8, -3.8, -1.0], "RPBE": [1.95, 1.95, -4.1, -0.8, 1.6], "log10_prefactor": 16.4}, {"step": "1/5 Cu9Al4(s) + Al* → 9/5 CuAl(s)", "times": "13", "reaction_energy_eV": {"rev-vdW-DF2": -0.31, "r²SCAN+rVV10": -0.42, "optB88-vdW": -0.28, "RPBE": -0.26}}]}]}, "competing_reactions": {"fastest_steps_of_each_reactant_and_ligand": {"Cu(Me-amd)*": [{"step": "Cu(Me-amd)* → Cu* + Me-amd*", "values": "as above"}, {"step": "Cu(Me-amd)* → Cu(CH3NC(CH3)NCH2)* + H*", "rev-vdW-DF2": [0.19, 0.68, 5.5, 6.4, 7.1], "r²SCAN+rVV10": [0.27, 0.56, 6.8, 7.5, 8.0], "optB88-vdW": [0.12, 0.64, 6.0, 6.9, 7.5], "RPBE": [0.26, 1.3, -1.1, 1.0, 2.5], "bonds_at_the_saddle": "C–H 1.77 Å", "log10_prefactor": 12.4}, {"step": "Cu(Me-amd)* + H* → Cu* + HMe-amd*", "note": "Its top isn't a converged saddle, but is held where a learned potential's was.", "rev-vdW-DF2": [-0.16, 1.1, 0.4, 2.5, 3.9], "r²SCAN+rVV10": [-0.4, 0.97, 1.9, 3.6, 4.9], "optB88-vdW": [-0.16, 1.2, -0.6, 1.6, 3.2], "RPBE": [0.34, 1.34, -2.1, 0.3, 2.1], "log10_prefactor": 12.1}, {"step": "Cu(Me-amd)* → Cu(Me-amd)(g)", "rev-vdW-DF2": [4.42, 4.42, -26.7, -18.7, -13.2], "r²SCAN+rVV10": [4.83, 4.83, -31.0, -22.3, -16.2], "optB88-vdW": [4.48, 4.48, -27.3, -19.3, -13.6], "RPBE": [3.41, 3.41, -15.9, -9.8, -5.6], "log10_prefactor": 20.2}], "Al(CH3)2Cl*": [{"step": "Al(CH3)2Cl* → Al(CH3)Cl* + CH3*", "rev-vdW-DF2": [-0.08, 0.34, 8.2, 8.8, 9.3], "r²SCAN+rVV10": [0.03, 0.31, 8.6, 9.2, 9.6], "optB88-vdW": [-0.15, 0.4, 7.6, 8.4, 8.9], "RPBE": [-0.21, 0.44, 7.2, 8.0, 8.6], "bonds_at_the_saddle": "Al–C 2.71 Å", "log10_prefactor": 11.9}, {"step": "Al(CH3)2Cl* → Al(CH3)2* + Cl*", "values": "as above"}, {"step": "Al(CH3)2Cl* → Al(CH3)2Cl(g)", "rev-vdW-DF2": [1.33, 1.33, 3.7, 6.0, 7.6], "r²SCAN+rVV10": [1.44, 1.44, 2.5, 5.0, 6.7], "optB88-vdW": [1.39, 1.39, 3.1, 5.5, 7.1], "RPBE": [0.57, 0.57, 11.8, 12.7, 13.1], "log10_prefactor": 17.7}], "H2*": [{"step": "H2* → H2(g)", "rev-vdW-DF2": [0.05, 0.05, 11.3, 11.2, 11.2], "r²SCAN+rVV10": [0.05, 0.05, 11.3, 11.3, 11.2], "optB88-vdW": [0.06, 0.06, 11.2, 11.1, 11.1], "RPBE": [-0.01, 0.0, 12.0, 11.8, 11.6], "log10_prefactor": 11.7}, {"step": "H2* → 2 H*", "rev-vdW-DF2": [-0.13, 0.63, 3.9, 4.9, 5.5], "r²SCAN+rVV10": [-0.1, 0.56, 4.7, 5.5, 6.0], "optB88-vdW": [-0.22, 0.68, 3.5, 4.5, 5.2], "RPBE": [-0.07, 0.73, 2.8, 4.0, 4.7], "bonds_at_the_saddle": "H–H 1.10 Å", "log10_prefactor": 10.4}], "Me-amd*": [{"step": "Me-amd* → CH3CNCH3* + CH3N*", "rev-vdW-DF2": [-0.58, 0.47, 8.4, 9.1, 9.7], "r²SCAN+rVV10": [-0.67, 0.5, 8.1, 8.9, 9.4], "optB88-vdW": [-0.68, 0.36, 9.5, 10.1, 10.4], "RPBE": [-0.42, 0.72, 5.7, 6.9, 7.8], "bonds_at_the_saddle": "C–N 2.03 Å", "log10_prefactor": 13.2}, {"step": "Me-amd* → CH3NC(CH3)NCH2* + H*", "rev-vdW-DF2": [0.19, 1.07, 2.4, 4.0, 5.2], "r²SCAN+rVV10": [0.15, 1.11, 2.0, 3.7, 4.9], "optB88-vdW": [0.15, 1.05, 2.6, 4.2, 5.4], "RPBE": [0.39, 1.48, -2.0, 0.4, 2.1], "bonds_at_the_saddle": "C–H 1.75 Å", "log10_prefactor": 13.5}], "CH3*": [{"step": "CH3* → CH2* + H*", "rev-vdW-DF2": [-0.02, 1.47, -2.2, 0.3, 2.0], "r²SCAN+rVV10": [-0.15, 1.42, -1.6, 0.7, 2.4], "optB88-vdW": [-0.06, 1.52, -2.7, -0.1, 1.7], "RPBE": [0.11, 1.64, -4.0, -1.2, 0.8], "bonds_at_the_saddle": "C–H 1.74 Å", "log10_prefactor": 13.2}, {"step": "CH3* → CH3(g)", "values": "as above"}]}, "the_precursor_alone": {"about": "One dose and purge of the precursor on the clean face at 400 °C, in rev-vdW-DF2's simulation.", "gases_given_off_less_taken_up_per_nm2": {"H2(g)": 30, "HCN(g)": 18, "C2H2(g)": 17, "[Cu(Me-amd)]2(g)": -9.7, "CH3CHNCH3(g)": 8.1, "CH2NH(g)": 1.7, "CH3NC(CH3)NCH2(g)": 0.042}, "left_on_each_nm2": {"N*": 11, "Cu*": 2.0, "Al(Me-amd)*": 0.14}, "one_of_its_routes": "4/7 CuAl2(s) + [Cu(Me-amd)]2(g) → 2/7 Cu9Al4(s) + 2 CH3CHNCH3(g) + 2 HCN(g) + H2(g)", "steps": [{"step": "[Cu(Me-amd)]2(g) → 2 Cu(Me-amd)*", "values": "as above"}, {"step": "Cu(Me-amd)* → Cu* + Me-amd*", "times": "2", "values": "as above"}, {"step": "Me-amd* → CH3CNCH3* + CH3N*", "times": "2", "values": "as above"}, {"step": "CH3N* → CH2N* + H*", "times": "2", "rev-vdW-DF2": [0.79, 1.35, -0.3, 2.0, 3.6], "r²SCAN+rVV10": [0.89, 1.41, -1.0, 1.4, 3.1], "optB88-vdW": [0.72, 1.32, 0.0, 2.3, 3.8], "RPBE": [0.84, 1.39, -0.7, 1.6, 3.3], "bonds_at_the_saddle": "C–H 2.48 Å", "log10_prefactor": 13.8}, {"step": "CH2N* → HCN* + H*", "times": "2", "rev-vdW-DF2": [0.9, 1.29, 1.1, 3.3, 4.8], "r²SCAN+rVV10": [1.16, 1.4, -0.1, 2.3, 3.9], "optB88-vdW": [0.76, 1.21, 2.0, 4.0, 5.4], "RPBE": [0.92, 1.33, 0.7, 2.9, 4.5], "bonds_at_the_saddle": "C–H 1.96 Å", "log10_prefactor": 14.6}, {"step": "CH3CNCH3* + H* → CH3CHNCH3*", "times": "2", "rev-vdW-DF2": [-0.78, 0.35, 8.8, 9.5, 10.0], "r²SCAN+rVV10": [-0.98, 0.23, 10.1, 10.5, 10.9], "optB88-vdW": [-0.71, 0.4, 8.3, 9.1, 9.6], "RPBE": [-0.7, 0.33, 9.1, 9.7, 10.1], "bonds_at_the_saddle": "C–H 1.58 Å", "log10_prefactor": 12.6}, {"step": "CH3CHNCH3* → CH3CHNCH3(g)", "times": "2", "rev-vdW-DF2": [2.16, 2.16, -3.9, -0.1, 2.6], "r²SCAN+rVV10": [2.42, 2.42, -6.7, -2.3, 0.7], "optB88-vdW": [2.24, 2.24, -4.8, -0.8, 2.0], "RPBE": [1.15, 1.15, 6.8, 8.8, 10.2], "log10_prefactor": 18.9}, {"step": "HCN* → HCN(g)", "times": "2", "rev-vdW-DF2": [1.7, 1.7, -0.6, 2.5, 4.6], "r²SCAN+rVV10": [1.72, 1.72, -0.8, 2.4, 4.5], "optB88-vdW": [1.85, 1.85, -2.2, 1.2, 3.5], "RPBE": [1.1, 1.1, 5.8, 7.8, 9.2], "log10_prefactor": 17.5}, {"step": "2 H* → H2*", "rev-vdW-DF2": [0.13, 0.76, 5.3, 6.6, 7.6], "r²SCAN+rVV10": [0.1, 0.66, 6.5, 7.6, 8.4], "optB88-vdW": [0.22, 0.9, 3.9, 5.5, 6.6], "RPBE": [0.07, 0.81, 4.8, 6.2, 7.2], "bonds_at_the_saddle": "H–H 1.10 Å", "log10_prefactor": 13.3}, {"step": "H2* → H2(g)", "values": "as above"}, {"step": "Cu* → Cu(s)", "times": "2", "values": "as above"}, {"step": "9/14 CuAl2(s) → 1/14 Cu9Al4(s) + Al*", "times": "8/9", "reaction_energy_eV": {"rev-vdW-DF2": 0.19, "r²SCAN+rVV10": 0.25, "optB88-vdW": 0.14, "RPBE": 0.15}}, {"step": "9/4 Cu(s) + Al* → 1/4 Cu9Al4(s)", "times": "8/9", "values": "as above"}]}, "by_thermodynamics": {"about": "Each reactant's most favourable overall reaction by itself or with the film, whatever its rate, among the calculated solids and this network's gases, by rev-vdW-DF2's free energy at 300 °C.", "[Cu(Me-amd)]2": {"reaction": "50/3 CuAl2(s) + [Cu(Me-amd)]2(g) → 8/3 Al4C3(s) + 56/3 CuAl(s) + 4 AlN(s) + 9 H2(g)", "electronic energy, and free energy at 200, 300 and 400 °C with each gas at 1 bar, in eV": {"rev-vdW-DF2": [-14.93, -20.02, -20.63, -21.26], "r²SCAN+rVV10": [-17.41, -22.5, -23.11, -23.74], "optB88-vdW": [-17.39, -22.48, -23.1, -23.72], "RPBE": [-9.84, -14.93, -15.54, -16.17]}, "agreement": "The functionals agree on the sign at 300 °C, where they differ by up to 7.57 eV, or 37% of its mean size."}, "Al(CH3)2Cl": {"reaction": "2 CuAl2(s) + Al(CH3)2Cl(g) → 2/3 Al4C3(s) + 1/3 AlCl3(s) + 2 CuAl(s) + 3 H2(g)", "electronic energy, and free energy at 200, 300 and 400 °C with each gas at 1 bar, in eV": {"rev-vdW-DF2": [-0.31, -1.3, -1.39, -1.5], "r²SCAN+rVV10": [-0.48, -1.47, -1.56, -1.67], "optB88-vdW": [-0.62, -1.61, -1.71, -1.81], "RPBE": [1.03, 0.04, -0.05, -0.16]}, "agreement": "The functionals agree on the sign at 300 °C, where they differ by up to 1.66 eV, or 141% of its mean size."}, "H2": "none"}, "decomposition_in_the_gas": {"method": "Single points in Gaussian bases in our DFT code, on PBE0-D3(BJ) structures, for the single steps that a search with the learned potential OrbMol-v2 found likeliest. Saddles have transition-state theory's rates, and bonds that break without one a ceiling, from rejoining at every collision. The rates are for 10 Pa of the vapour in 100 Pa of N2, and are forward ones alone, so less is lost where the products rejoin. Surfaces, chains and routes of several steps aren't counted, and can be far faster. Against 5 measured rates of silanes' and aluminium alkyls' eliminations at high pressure, the rates were off by a mean factor of 18.1 in ωB97M-V, 19.8 in PBE0-D3(BJ) and 86.0 in r²SCAN-D4. As free-energy barriers, in ωB97M-V, 8 differences between them of over 0.2 eV (0.68 on average) were 29% off, and 100% had the right sign. So ωB97M-V missed our pass mark (tenfold, with differences under 50% off and 85% right in sign). No transition metal's rate was checked, nor the slowing at low pressure. These rates aren't in the simulation.", "[Cu(Me-amd)]2": {"fastest_at_400_°C": "Cu(Me-amd) → CuH + CH3NC(CH3)NCH2", "doubts": ["These are the rates of the route through single Cu(Me-amd) alone, and neither the vapour's rate nor a ceiling on it: at 300 °C it's mostly oligomers, which may decompose far faster by themselves."], "log10 of the calculated channels' forward rate per second at 200, 300 and 400 °C": {"ωB97M-V": [-14.0, -7.5, -3.3], "PBE0-D3(BJ)": [-16.1, -9.0, -4.3], "r²SCAN-D4": [-18.1, -10.8, -6.0], "ωB97M(2)": [-18.1, -10.6, -5.7], "CCSD(T)": [-17.8, -10.3, -5.5]}, "notes_on_the_results": {"doubts": ["The splitting of Cu2(Me-amd)2 isn't counted as decomposition. In ωB97M-V, under 0.1% of the formula units in 10 Pa are single Cu(Me-amd) at 100 °C, and under 0.1% at 400 °C. The total lacks their reactions with each other, and the oligomers' own channels."]}}, "Al(CH3)2Cl": {"fastest_at_400_°C": "Al(CH3)2Cl → Al(CH3)Cl + CH3", "doubts": ["Some of these results are doubtful; see the notes after them."], "log10 of a ceiling on the calculated channels' forward rate per second at 200, 300 and 400 °C": {"ωB97M-V": [-21.8, -14.8, -9.9], "PBE0-D3(BJ)": [-19.4, -12.7, -8.2], "r²SCAN-D4": [-18.0, -11.5, -7.2], "ωB97M(2)": [-21.3, -14.4, -9.6], "CCSD(T)": [-20.6, -13.8, -9.1]}, "notes_on_the_results": {"doubts": ["The splitting of Al2(CH3)4Cl2 isn't counted as decomposition. In ωB97M-V, 0.942% of the formula units in 10 Pa are single Al(CH3)2Cl at 100 °C, and 100% at 400 °C. The total lacks their reactions with each other, and the oligomers' own channels."]}}, "H2": {"fastest_at_400_°C": "H2 → 2 H", "log10 of a ceiling on the calculated channels' forward rate per second at 200, 300 and 400 °C": {"ωB97M-V": [-39.8, -31.6, -25.8], "PBE0-D3(BJ)": [-38.0, -30.1, -24.5], "r²SCAN-D4": [-39.4, -31.3, -25.6], "ωB97M(2)": [-39.8, -31.6, -25.8], "CCSD(T)": [-40.2, -31.9, -26.1]}}}}, "simulated_growth": {"about": "Simulated every 25 °C. Growth is the metal's atoms a nm² in the last cycle, and counts from 0.15. It's unlimited, as in chemical vapour deposition, if it's over 30 or if a dose of the precursor by itself still deposits over a quarter as much after 200 to 1,900 s of it, on the shared steps, which lack any traps or routes that this cycle's add. That deposit may then still be changing, by tenfold or more. What one reactant deposits otherwise is named at about that share, and etching is a net loss of the metal. Such rates assume an endless supply of gas. Self-limited growth needn't be saturated, since the cycle may clear the residues that stop a reactant by itself. A window is where growth is self-limited, the metal's share of the deposit is within 9 at.% of the film's, the precursor doesn't go on depositing with its residues, and no foreign solid is named. One is named only if it's favoured at the end of every dose (in unlimited growth, of the precursor's), among the elements and the incomplete set of compounds, nearly all binary, that were calculated. The face also has to hold over one atom a nm² of each of its foreign elements, even if only in whole ligands, so a solid may be favoured within a window too. Of several, the one that gains most for each of its atoms is named, though another may be more stable. Where the cycles swing, and no solid passes that test in all of them, one that passes it in over half of them is named. Here the precursor by itself gets up to 2,900 s, which end in up to 600 doses of 2 s. Wherever growth passed those tests as self-limited, up to five cycles were also run with the precursor's dose 100 times as long, and likewise with that of any co-reactant with Al or Zn. The precursor's part of a deposit is its metal, and that co-reactant's is all the rest. Unless that part was then under 4.5 atoms a nm², or under 7.5 times the usual growth, whole runs followed with the dose 10 and 100 times as long, and one that swings gives its mean. A rise from one length to the next is steep if each usual dose's length adds over 0.15 atoms a nm², and over a quarter of the usual growth. Growth doesn't count as self-limited where that part passes 45 atoms a nm² (80 for the precursor on a metal, with a co-reactant of Si or B, or with one of Al or Zn where the precursor alone deposits under 0.15) with or after a steep rise, even if it then levels off. Where the hundredfold dose gave under 45, but over 13.5 and over 22.5 times the usual growth, a dose 1,000 times as long was run too, which counts only if its own rise is steep. All those runs start from the clean face, which a longer dose can poison sooner, so a rise can be missed. The amounts are given up to 400 °C, and not for the further runs. All four functionals put every checked deposition from a halide, a carbonyl or RuO4 too far uphill, by about half of its enthalpy's mean size, so a lack of growth, or etching, may be false even where they agree.", "doubt": "Any metal from the precursor by itself grows at this compound face's rates, though it would soon cover the face, so such growth may be false. As the precursor lands, a ligand already lets go of much of its hold on the metal, so its binding includes that, and its first barriers aren't those of the whole molecule. Whether a search finds such a form is partly chance, and can make similar precursors' binding differ by over 2 eV. The precursor's carbon has no sink in the model's main runs, so any that stays shuts the face, and limits the growth by assumption. A lack of deposition by the precursor alone, or a window's upper end, is therefore no sign that it's stable. In the other limit, if its carbon can also become graphite with no barrier, which may be too easy, the precursor alone first goes on depositing at 625 °C in rev-vdW-DF2. Only bare C atoms and chains become graphite, so any other fragments can jam the face, and delay that by over 100 K. Growth counts as self-limited at 575 to 650 °C in RPBE, but may not be saturated, since at up to 100 K less the deposit rises steeply with a longer dose. At 200 °C in RPBE, where no growth is given, Cu starts to deposit within 200 more cycles, though perhaps not as the pure film. A functional was run so long at one temperature at most, so growth may start late at others too. At 175 °C in rev-vdW-DF2; 325 °C in r²SCAN+rVV10; 175 to 200 °C in optB88-vdW the cycles don't settle, but swing, and their mean is given. Such swings need the model's uniform layer, and may not be real. Near or below the simulated amounts of Cu* and N*, DFT's layers rebuild the face or react, so their saturation is unsure, and a real face may go on reacting.", "rev-vdW-DF2": {"outcomes": {"50 to 100 °C": "no growth of CuAl2, with solid AlN favoured", "125 to 225 °C": "no growth of CuAl2, with solid C favoured", "250 °C": "no growth of CuAl2, with solid AlN favoured", "275 to 300 °C": "self-limited growth, off the film's composition, with solid AlN favoured", "325 to 450 °C": "no growth of CuAl2, with solid AlN favoured", "475 to 500 °C": "the cycles deposit an excess of the co-reactant's metal, with solid AlN favoured", "525 to 625 °C": "the cycles deposit an excess of the co-reactant's metal, off the film's composition, with solid AlN favoured", "650 °C": "unlimited growth, off the film's composition, with solid C favoured"}, "°C": [100, 150, 200, 250, 300, 350, 400], "Cu in a cycle": [0, -0.01, 0.018, 0.1, 0.19, 0.078, 0.079], "Al in a cycle": [0, -0.0064, -0.042, 0.047, 0.12, 0.08, 0.12], "Cu from the precursor alone, with no sink for its carbon": [0, 0, 0, 0.0062, 0, 0, 0], "Cu from the precursor alone, if its residues can form solids, and its carbon graphite, with no barrier": [0, 0, 0, 0.0062, 0, 0, 0], "still_changing_in_the_last_cycle": "150, 200 and 250 to 400 °C", "earlier_cycles_that_did_grow_where_the_last_doesn't,_if_ten_or_more": {"250 °C": 66, "325 °C": 77, "350 °C": 45, "375 °C": 32, "400 °C": 22}, "where_the_layer_swings_from_cycle_to_cycle_so_that_the_last_ones'_mean_is_given": "175 °C", "C left in broken ligands by its first dose": [11, 10, 8.6, 5.1, 4.6, 1.7, 0.026], "at_250_°C_where_the_cycles_give_no_growth": {"left_on_each_nm2": {"N*": 10, "Cl*": 4.9, "Cu*": 2.2, "CH2*": 0.68}, "most_limiting_step": "CH3* → CH3(g), in the dose and purge of Al(CH3)2Cl. Its barrier on the bare face is 2.27 eV. Made ten times faster both ways, it raises the growth a few cycles later from 0.096 to 0.46, the most of 23 tried that pile up no residue. Over the last 20 of 200 more cycles the mean growth is 0.23 with that haste, and 0.049 without."}}, "r²SCAN+rVV10": {"outcomes": {"50 to 225 °C": "no growth of CuAl2, with solid AlN favoured", "250 °C": "self-limited growth, off the film's composition, with solid AlN favoured", "275 °C": "growth, off the film's composition, with solid AlN favoured; the deposit rises steeply with a longer dose of Al(CH3)2Cl, to several layers", "325 °C": "growth, with solid AlN favoured; the co-reactant by itself, from the clean face, goes on depositing its own metal", "350 °C": "growth, off the film's composition, with solid AlN favoured; the co-reactant by itself, from the clean face, goes on depositing its own metal", "375 to 400 °C": "the cycles deposit an excess of the co-reactant's metal, off the film's composition, with solid AlN favoured; the co-reactant by itself, from the clean face, goes on depositing its own metal", "425 to 550 °C": "the cycles deposit an excess of the co-reactant's metal, with solid AlN favoured; the co-reactant by itself, from the clean face, goes on depositing its own metal", "575 to 650 °C": "the cycles deposit an excess of the co-reactant's metal, off the film's composition, with solid AlN favoured; the co-reactant by itself, from the clean face, goes on depositing its own metal"}, "°C": [100, 150, 200, 250, 300, 350, 400], "Cu in a cycle": [0, 0.006, 0.019, 0.42, 3.0, 0.79, 0.2], "Al in a cycle": [0, 0, 0.01, 0.2, 2.7, 14, 130], "Cu from the precursor alone, with no sink for its carbon": [0, 0, 0, 0, 0, 0, 0], "Cu from the precursor alone, if its residues can form solids, and its carbon graphite, with no barrier": [0, 0, 0, 0, 0, 0, 0], "atoms from Al(CH3)2Cl alone, in one dose after a long exposure of the clean face": [0, 0.0053, 0, 0.011, 0.35, 4.1, 33], "atoms a nm² in a cycle with longer doses of Al(CH3)2Cl": {"250 °C": {"times as long": [1, 10, 100], "Cu": [0.42, 1.9, 3.4], "Al": [0.2, 1.4, 4.5]}, "275 °C, where a longer dose's amounts are still changing": {"times as long": [1, 10, 100, 1000], "Cu": [1.1, 3.5, 1.7, 0.93], "Al": [0.63, 3.7, 30, 310]}, "300 °C, where a longer dose's amounts are still changing": {"times as long": [1, 10, 100], "Cu": [3.0, 1.9, 0.48], "Al": [2.7, 12, 130]}}, "still_changing_in_the_last_cycle": "200 and 350 to 475 °C", "earlier_cycles_that_did_grow_where_the_last_doesn't,_if_ten_or_more": {"50 °C": 20, "75 °C": 16, "175 °C": 17, "200 °C": 24}, "where_the_layer_swings_from_cycle_to_cycle_so_that_the_last_ones'_mean_is_given": "325 °C", "C left in broken ligands by its first dose": [12, 12, 9.2, 7.3, 5.0, 4.7, 2.4], "at_225_°C_where_the_cycles_give_no_growth": {"left_on_each_nm2": {"N*": 5.0, "CH2*": 5.0, "Cl*": 3.7}, "most_limiting_step": "CH3* → CH3(g), in the dose and purge of Al(CH3)2Cl. Its barrier on the bare face is 2.11 eV. Made ten times faster both ways, it raises the growth a few cycles later from 0.12 to 0.27, the most of 10 tried that pile up no residue. Over the last 20 of 200 more cycles the mean growth is 0.62 with that haste, and 0.12 without."}}, "optB88-vdW": {"outcomes": {"50 to 125 °C": "no growth of CuAl2, with solid AlN favoured", "150 to 250 °C": "no growth of CuAl2, with solid C favoured", "275 to 300 °C": "self-limited growth, off the film's composition, with solid AlN favoured", "325 to 500 °C": "no growth of CuAl2, with solid AlN favoured", "525 to 650 °C": "the cycles deposit an excess of the co-reactant's metal, off the film's composition, with solid AlN favoured"}, "°C": [100, 150, 200, 250, 300, 350, 400], "Cu in a cycle": [0, -0.031, -0.039, 0.15, 0.16, 0.018, 0.024], "Al in a cycle": [0, -0.016, -0.14, 0.095, 0.085, 0.019, 0.024], "Cu from the precursor alone, with no sink for its carbon": [0, 0.013, 0, 0.0067, 0, 0, 0], "Cu from the precursor alone, if its residues can form solids, and its carbon graphite, with no barrier": [0, 0.013, 0, 0.0067, 0, 0, 0], "still_changing_in_the_last_cycle": "75 to 150 and 250 to 400 °C", "earlier_cycles_that_did_grow_where_the_last_doesn't,_if_ten_or_more": {"225 °C": 10, "250 °C": 47, "325 °C": 47, "350 °C": 27, "375 °C": 15, "400 °C": 12}, "where_the_layer_swings_from_cycle_to_cycle_so_that_the_last_ones'_mean_is_given": "175 to 200 °C", "C left in broken ligands by its first dose": [10, 11, 8.6, 5.0, 4.5, 1.7, 0.041], "at_250_°C_where_the_cycles_give_no_growth": {"left_on_each_nm2": {"N*": 9.5, "Cu*": 8.2, "Cl*": 5.4, "CH2*": 1.0}, "most_limiting_step": "CH2N* → HCN* + H*, in the dose and purge of [Cu(Me-amd)]2. Its barrier on the bare face is 1.21 eV. Made ten times faster both ways, it raises the growth a few cycles later from 0.14 to 0.41, the most of 24 tried that pile up no residue. Over the last 20 of 200 more cycles the mean growth is 0.11 with that haste, and 0.029 without."}}, "RPBE": {"outcomes": {"50 °C": "no growth of CuAl2, with solid AlN favoured", "75 to 200 °C": "no growth of CuAl2, with solid C favoured", "225 to 250 °C": "self-limited growth, off the film's composition, with solid C favoured", "275 °C": "growth, with solid AlN favoured; the co-reactant by itself, from the clean face, goes on depositing its own metal", "300 to 325 °C": "growth, off the film's composition, with solid AlN favoured; the co-reactant by itself, from the clean face, goes on depositing its own metal", "350 to 500 °C": "the cycles deposit an excess of the co-reactant's metal, with solid AlN favoured; the co-reactant by itself, from the clean face, goes on depositing its own metal", "525 °C": "the cycles deposit an excess of the co-reactant's metal, off the film's composition, with solid AlN favoured; the co-reactant by itself, from the clean face, goes on depositing its own metal", "550 °C": "growth, off the film's composition, with solid AlN favoured; the deposit rises steeply with a longer dose of Al(CH3)2Cl, to several layers", "575 °C": "self-limited growth, off the film's composition, with solid AlN favoured", "600 °C": "self-limited growth, with solid AlN favoured", "625 to 650 °C": "self-limited growth, off the film's composition, with solid AlN favoured"}, "°C": [100, 150, 200, 250, 300, 350, 400], "Cu in a cycle": [0, 0, 0, 0.83, 0.75, 0.084, 0.046], "Al in a cycle": [0, 0, 0.013, 0.85, 3.6, 37, 200], "Cu from the precursor alone, with no sink for its carbon": [0, 0, 0, 0, 0, 0, 0], "Cu from the precursor alone, if its residues can form solids, and its carbon graphite, with no barrier": [0, 0, 0, 0, 0, 0, 0], "atoms from Al(CH3)2Cl alone, in one dose after a long exposure of the clean face": [0, 0, 0, 0.066, 1.4, 16, 190], "atoms a nm² in a cycle with longer doses of Al(CH3)2Cl": {"225 °C": {"times as long": [1, 10, 100], "Cu": [0.6, 1.4, 2.0], "Al": [0.29, 1.4, 5.2]}, "250 °C, where a longer dose's amounts are still changing": {"times as long": [1, 10, 100], "Cu": [0.83, 1.4, 1.6], "Al": [0.85, 3.0, 17]}}, "still_changing_in_the_last_cycle": "75 to 125, 200 and 300 to 400 °C", "earlier_cycles_that_did_grow_where_the_last_doesn't,_if_ten_or_more": {"100 °C": 20, "125 °C": 16}, "C left in broken ligands by its first dose": [11, 10, 6.0, 5.0, 4.8, 3.8, 2.7], "at_200_°C_where_the_cycles_give_no_growth": {"left_on_each_nm2": {"N*": 4.9, "CH2*": 2.6, "CH*": 1.5, "Al*": 0.47}, "Cu in a cycle, as the mean of the last 20 of 200 more": 0.29, "most_limiting_step": "None was confirmed. Making CH2* + CH* → CH2CH* ten times faster both ways raises the growth a few cycles later from 0.0031 to 0.6, the most of 13 tried that pile up no residue, but that gain fades. Over the last 20 of 200 more cycles the mean growth is 0.35 with that haste, and 0.29 without. No other step was followed so long."}}, "rev-vdW-DF2, if every adsorbate crowds every other": {"50 to 125 °C": "no growth of CuAl2, with solid AlN favoured", "150 to 200 °C": "no growth of CuAl2, with solid C favoured", "225 to 650 °C": "no growth of CuAl2, with solid AlN favoured"}, "rev-vdW-DF2, if a metal atom can join or leave the film with one halogen, as at a kink": {"50 to 100 °C": "no growth of CuAl2, with solid AlN favoured", "125 to 225 °C": "no growth of CuAl2, with solid C favoured", "250 °C": "no growth of CuAl2, with solid AlN favoured", "275 to 300 °C": "self-limited growth, off the film's composition, with solid AlN favoured", "325 to 450 °C": "no growth of CuAl2, with solid AlN favoured", "475 to 500 °C": "the cycles deposit an excess of the co-reactant's metal, with solid AlN favoured", "525 to 625 °C": "the cycles deposit an excess of the co-reactant's metal, off the film's composition, with solid AlN favoured", "650 °C": "unlimited growth, off the film's composition, with solid C favoured"}}, "one_simulated_cycle": {"about": "Cycle 100 of rev-vdW-DF2's simulation at 300 °C, on each nm². Only the largest amounts are given.", "doses": [{"dose": "[Cu(Me-amd)]2", "gases_given_off_less_taken_up": {"Al(Me-amd)Cl2(g)": 0.18, "[Cu(Me-amd)]2(g)": -0.093, "AlCl(g)": 0.01}, "left_after_its_purge": {"N*": 11, "Cl*": 1.5, "Al*": 0.25, "Cu*": 0.12}, "change_in_solids": {"CuAl(s)": -0.41, "Cu9Al4(s)": 0.066}}, {"dose": "Al(CH3)2Cl", "gases_given_off_less_taken_up": {"Al(CH3)2Cl(g)": -14000, "Al(CH3)3(g)": 6900, "Al(CH3)Cl2(g)": 6900, "[Al(CH3)2Cl]2(g)": -130, "CH3(g)": 0.75, "AlCl(g)": 0.044, "AlCl3(g)": 0.035}, "left_after_its_purge": {"N*": 11, "Cl*": 2.0, "Al*": 0.29, "Cu*": 0.11}, "change_in_solids": {"CuAl(s)": 0.57, "Cu9Al4(s)": -0.064}}, {"dose": "H2", "gases_given_off_less_taken_up": {"AlCl(g)": 0.037, "AlCl3(g)": 0.02}, "left_after_its_purge": {"N*": 11, "Cl*": 1.9, "Al*": 0.28, "Cu*": 0.11}, "change_in_solids": {"CuAl(s)": -0.095}}]}, "simulated_window_up_to_400_°C": {"rev-vdW-DF2": "none", "r²SCAN+rVV10": "none", "optB88-vdW": "none", "RPBE": "none", "agreement": "No functional has one.", "rev-vdW-DF2, if every adsorbate crowds every other": "none", "rev-vdW-DF2, if a metal atom can join or leave the film with one halogen, as at a kink": "none", "self-limited growth, without the window's other conditions": {"rev-vdW-DF2": "275 to 300 °C", "r²SCAN+rVV10": "250 °C", "optB88-vdW": "275 to 300 °C", "RPBE": "225 to 250 °C"}}}